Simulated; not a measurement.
{"formula": "Hg2Cd2ZnSe5", "space_group": "I-4m2", "property": "effective masses", "method": {"name": "r²SCAN+rVV10 without spin–orbit coupling or phonons, as the bare bands' conductivity masses, averaged over each edge's carriers at 300 K", "program": "The DFT code and BoltzTraP2 26.3.1"}, "notes": ["A carrier's mass is the harmonic mean over directions.", "The distance to the next band is the least at one k-point, among the states within 0.1 eV of the edge.", "A density-of-states mass gives the effective density of states at 300 K, and can lie under the conductivity mass where a band isn't parabolic.", "Spin–orbit coupling on its heavy atoms can change the masses markedly.", "Spin–orbit coupling splits a degenerate valence top, and can make the holes' density-of-states mass lighter.", "The remaining notes are on the crystal's structure and ground state.", "The ground state's two gaps alone don't show whether spin–orbit coupling has inverted the bands."], "caution": "Some of these results are doubtful; see the notes after them.", "structure": {"cell": {"a": 4.239, "c": 30.427}, "sites": [["Hg", "4e", 0, 0, 0.1977], ["Cd", "4e", 0, 0, 0.406], ["Zn", "2a", 0, 0, 0], ["Se", "2c", 0, 0.5, 0.25], ["Se", "4f", 0, 0.5, 0.0424], ["Se", "4f", 0, 0.5, 0.6452]], "relaxed_in": "r²SCAN+rVV10", "starting_structure": "a calculated one, made by putting other elements into a structure from the Materials Project or the Crystallography Open Database and relaxing it with the learned potential PET-OMat"}, "values": {"electron_mass_mₑ": 0.051, "electron_masses_by_direction_mₑ": {"in the ab plane": 0.047, "along c": 0.062}, "electron_density_of_states_mass_mₑ": 0.044, "effective_density_of_conduction_states_at_300_K_per_cm3": 2.3e+17, "conduction_bottom_at": "Γ", "distance_to_the_next_conduction_band_eV": 2.1, "hole_mass_mₑ": 0.65, "hole_masses_by_direction_mₑ": {"in the ab plane": 0.54, "along c": 1.1}, "hole_density_of_states_mass_mₑ": 1.4, "effective_density_of_valence_states_at_300_K_per_cm3": 3.9e+19, "valence_top_at": "Γ", "distance_to_the_next_valence_band_eV": 0.0}, "ground_state": {"method": "r²SCAN+rVV10", "program": "dft", "energy_above_hull_meV_per_atom": 23, "magnetic_order": "none"}, "notes_on_the_results": {"notes": ["Two bands meet at the valence top.", "The gap of these bands, 0.28 eV, is well under HSE06's with spin–orbit coupling, 0.66, so a light band's mass is probably too light.", "The remaining notes are on the crystal's structure and ground state.", "In r²SCAN+rVV10, a gap as narrow as this crystal's is often half the real one, or less."], "on_the_method": {"known_error": "These bands' gap is far from HSE06's, which our tests don't cover, and a light band's mass can then be off by a factor of two or more."}}, "run_times": {"this_property": ["r²SCAN+rVV10 single point with band energies (10 atoms, 81 k-points, bands at 30 k-points): 26 s on 4 vCPUs (AMD EPYC).", "r²SCAN+rVV10 single point with band energies, 5 runs (10 atoms, 81 k-points): from 13 s (bands at 79 k-points) to 40 s (bands at 320 k-points) on 16 vCPUs (AMD EPYC), summing to 2.1 min.", "BoltzTraP2, band interpolation and Boltzmann transport (10 atoms, 5 bands, 421 irreducible k-points): 9 s on 4 vCPUs (AMD EPYC).", "Together these used 36 vCPU-minutes."]}}